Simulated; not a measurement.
{"formula": "C14H16N2O2S4", "space_group": "P2_1/c", "property": "orbital make-up of the electronic states", "method": {"name": "r²SCAN+rVV10, with Löwdin's projections of the states", "program": "our DFT code", "known_error": "In our tests on 61 crystals, our DFT code and VASP agreed within 0.05 eV on a centre and 1 point on a share nine times in ten, but another choice of orbitals often changes a share by 10 to 60% of itself, and typically moves a centre by 0.1 eV, or by 0.3 for an early metal's d and 0.7 for a metal's p."}, "notes": ["Our DFT code projects the states on free atoms' orbitals, made orthogonal by Löwdin's method, and our own script averages over energy, so counts and shares are approximate.", "A shell's centre is the mean energy of the middle 80% of its filled states, over all its element's atoms, and its marks are the means around their 10% and 90% points. Its count includes its share of the bonds, so a formally empty shell has one too.", "Energies are from the valence-band top, and states are counted down to −12 eV. A shell may have gaps between its marks, so its centre is a mean and needn't be a level. Weight in a distant band can pull a mark far out, and the centre too.", "The shares of the highest filled and the lowest empty state are means over any states that are degenerate with them. Those within 0.3 eV can differ, since a flatter band nearby can outweigh that state.", "The rest of the states lies in shells that aren't named, such as most elements' outer s, or in no orbital, as between the atoms.", "The remaining notes are on the crystal's structure and ground state.", "In a crystal of molecules, the gap in r²SCAN+rVV10 was typically 35 to 45% narrower than by G₀W₀ in our tests."], "caution": "Some of these results are doubtful; see the notes after them.", "values": {"filled_shells": {"C 2p": {"electrons_per_atom": 2.7, "centre_eV": -5.34, "lower_mark_eV": -9.0, "upper_mark_eV": -1.5}, "H 1s": {"electrons_per_atom": 0.7, "centre_eV": -6.05, "lower_mark_eV": -11.0, "upper_mark_eV": -2.4}, "O 2p": {"electrons_per_atom": 4.6, "centre_eV": -3.87, "lower_mark_eV": -7.1, "upper_mark_eV": -1.0}, "N 2p": {"electrons_per_atom": 3.5, "centre_eV": -6.64, "lower_mark_eV": -10.5, "upper_mark_eV": -1.7}, "S 3p": {"electrons_per_atom": 4.0, "centre_eV": -2.65, "lower_mark_eV": -6.5, "upper_mark_eV": -0.2}}, "shares_within_0.3_eV_of_the_valence_band_top_percent": {"S 3p": 58, "C 2p": 27, "O 2p": 7, "H 1s": 4, "N 2p": 3, "the rest": 2}, "shares_within_0.3_eV_of_the_conduction_band_bottom_percent": {"C 2p": 57, "O 2p": 21, "N 2p": 17, "S 3p": 1, "the rest": 4}, "shares_of_the_highest_filled_state_percent": {"S 3p": 47, "C 2p": 37, "O 2p": 9, "H 1s": 3, "N 2p": 2, "the rest": 2}, "shares_of_the_lowest_empty_state_percent": {"C 2p": 57, "O 2p": 22, "N 2p": 15, "S 3p": 1, "H 1s": 1, "the rest": 4}}, "structure": {"cell": {"a": 4.996, "b": 8.183, "c": 19.155, "beta": 98.01}, "sites": [["C", "4e", -0.0215, 0.1349, 0.2352], ["C", "4e", 0.0581, 0.116, 0.4141], ["C", "4e", 0.0711, 0.0024, 0.47], ["C", "4e", 0.16, 0.0591, 0.93], ["C", "4e", 0.2348, 0.0588, 0.368], ["C", "4e", 0.3568, 0.584, 0.8977], ["C", "4e", 0.4457, 0.1864, 0.6278], ["H", "4e", 0.0159, 0.1724, 0.1828], ["H", "4e", -0.0965, 0.4904, 0.7325], ["H", "4e", 0.0681, 0.5617, 0.4279], ["H", "4e", 0.1653, 0.7167, 0.245], ["H", "4e", 0.258, 0.0863, 0.9831], ["H", "4e", 0.2966, 0.7128, 0.9912], ["H", "4e", 0.302, 0.0678, 0.8919], ["H", "4e", 0.3882, 0.147, 0.6789], ["O", "4e", 0.3459, 0.1923, 0.0966], ["N", "4e", 0.2538, 0.6145, 0.9589], ["S", "4e", 0.1204, 0.6991, 0.5943], ["S", "4e", 0.3055, 0.1465, 0.2895]], "relaxed_in": "r²SCAN+rVV10", "starting_structure": "a measured one from the Crystallography Open Database"}, "ground_state": {"method": "r²SCAN+rVV10", "program": "our DFT code", "energy_above_hull_meV_per_atom": 204, "magnetic_order": "none"}, "notes_on_the_results": {"notes": ["What a shell has below the lowest energy that is counted, as in the 2s bands of N, O and F, is left out, so its count can be short. That limit may run through a band here, so the marks and centres of H 1s and N 2p may depend on it.", "The remaining notes are on the crystal's structure and ground state.", "The crystal's relaxation moved far from the starting structure.", "Its volume ends 7% smaller than in the measured structure from which it began. The calculation leaves out thermal and zero-point expansion."]}, "run_times": {"this_property": ["Our DFT code, r²SCAN+rVV10 single point with density of states (76 atoms, 45 k-points, 231-point k-mesh for the density of states): 80 s on 16 vCPUs (AMD EPYC)."]}}